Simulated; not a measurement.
{"formula": "Ti3Au4In", "space_group": "P4/mmm", "property": "orbital make-up of the electronic states", "method": {"name": "r²SCAN, with Löwdin's projections of the states", "program": "our DFT code", "known_error": "In our tests on 61 crystals, our DFT code and VASP agreed within 0.05 eV on a centre and 1 point on a share nine times in ten, but another choice of orbitals often changes a share by 10 to 60% of itself, and typically moves a centre by 0.1 eV, or by 0.3 for an early metal's d and 0.7 for a metal's p."}, "notes": ["Our DFT code projects the states on free atoms' orbitals, made orthogonal by Löwdin's method, and our own script averages over energy, so counts and shares are approximate.", "A shell's centre is the mean energy of the middle 80% of its filled states, over all its element's atoms, and its marks are the means around their 10% and 90% points. Its count includes its share of the bonds, so a formally empty shell has one too.", "Energies are from the Fermi level, and states are counted down to −12 eV, or −17 for Ti 3d, In 5s and In 5p. A shell may have gaps between its marks, so its centre is a mean and needn't be a level. Weight in a distant band can pull a mark far out, and the centre too.", "Densities of states are of both spins, and are converged to about 5%, except beside narrow peaks and in dips. Those at the Fermi level are averaged over about 0.1 eV, so beside a steep edge they take in its tail.", "The rest of the states lies in shells that aren't named, such as most elements' outer s, or in no orbital, as between the atoms. Most metals' empty p shells aren't projected on, so their neighbours' counts and shares take in part of that weight.", "These states are calculated without spin–orbit coupling, which would split Au 5d and In 5p.", "The remaining notes are on the crystal's structure and ground state.", "r²SCAN can give a metal moments that are too large, or that the real one lacks, and can choose the wrong order."], "structure": {"cell": {"a": 4.296, "c": 7.639}, "sites": [["Ti", "1a", 0, 0, 0], ["Ti", "1b", 0, 0, 0.5], ["Ti", "1c", 0.5, 0.5, 0], ["Au", "4i", 0, 0.5, 0.2417], ["In", "1d", 0.5, 0.5, 0.5]], "relaxed_in": "r²SCAN", "starting_structure": "a calculated one from the Alexandria database"}, "values": {"filled_shells": {"Ti 3d": {"electrons_per_atom": 2.9, "centre_eV": -1.79, "lower_mark_eV": -5.7, "upper_mark_eV": -0.2}, "Au 5d": {"electrons_per_atom": 9.6, "centre_eV": -5.19, "lower_mark_eV": -6.3, "upper_mark_eV": -3.6}, "In 5s": {"electrons_per_atom": 1.3, "centre_eV": -6.23, "lower_mark_eV": -9.1, "upper_mark_eV": -1.7}, "In 5p": {"electrons_per_atom": 2.7, "centre_eV": -3.62, "lower_mark_eV": -7.2, "upper_mark_eV": -0.6}}, "states_at_the_fermi_level_per_eV_per_atom": 0.64, "mean_states_per_eV_per_atom_in_ranges_from_the_fermi_level": {"−1.5 to 0 eV": 0.7, "−0.3 to 0 eV": 0.67, "0 to 0.3 eV": 0.63, "0 to 1.5 eV": 0.99}, "shares_at_the_fermi_level_percent": {"Ti 3d": 70, "Au 5d": 9, "In 5p": 6, "In 5s": 1, "the rest": 13}, "states_at_the_fermi_level_per_eV_per_atom_of_its_element": {"Ti 3d": 1.19, "Au 5d": 0.12, "In 5s": 0.036, "In 5p": 0.31}}, "ground_state": {"method": "r²SCAN", "program": "our DFT code", "energy_above_hull_meV_per_atom": 62, "magnetic_order": "ferromagnetic"}, "notes_on_the_results": {"notes": ["Within 1.5 eV of the Fermi level the density of states, per eV and atom and averaged over about 0.1 eV, is highest (1.35) at +1.45 eV. Within 1.5 eV of the Fermi level it is lowest (0.59) at +0.25 eV."]}, "run_times": {"this_property": ["Our DFT code, r²SCAN single point with density of states, 2 runs (8 atoms, 2,025-point k-mesh for the density of states, spin-polarised): 50 s (320 k-points) and 64 s (1,183 k-points) on 16 vCPUs (Intel Xeon)."]}}